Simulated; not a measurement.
{"formula": "NbCoIrZn", "space_group": "F-43m", "property": "surface energy and work function", "of": {"face": "(1 0 0)", "terminations": ["CoIr, with NbZn at 1.53 Å beneath it as cut", "NbZn, with CoIr at 1.53 Å beneath it as cut"]}, "method": {"name": "r²SCAN on a slab", "program": "dft", "known_error": "In our r²SCAN tests on four faces of Fe and Ni, work functions were 0.25 to 1.0 eV too low, and Fe's mean surface energy matched measurement; other magnets' are untested."}, "notes": ["The slab was started in the crystal's magnetic order, and no other was tried at the face.", "The surface stress is rough: in our test on one face of a metal, it went from 0.8 to 1.9 N/m with the mesh and the thickness.", "The moments are sizes, for each element's outermost atoms, however deep those lie. Each is within a sphere whose radius is about 0.4 of its atom's shortest bond, so a change in that bond at the face changes the value by that alone.", "The cut breaks 10.8 Co–Ir (3.06 Å), 10.8 Co–Zn (2.64 Å), 10.8 Ir–Zn (2.64 Å), 10.8 Nb–Co (2.64 Å), 10.8 Nb–Ir (2.64 Å) and 10.8 Nb–Zn (3.06 Å) bonds per nm², for the two new faces together.", "The slab's two sides differ, so its energy and stress are their means, and any pair of numbers is in the order of the terminations.", "The slab is bare and stoichiometric. A learned potential (PET-OMat) chose its cut and starting positions, from which r²SCAN relaxed it, with its middle held. A reconstruction may have been missed, and no other thickness was tried.", "The values leave out spin–orbit coupling.", "The remaining notes are on the crystal's structure and ground state.", "r²SCAN can give a metal moments that are too large, or that the real one lacks, and can choose the wrong order."], "caution": "The crystal's structure or ground state is in some doubt; see the notes after the results.", "structure": {"cell": {"a": 6.098}, "sites": [["Nb", "4a", 0, 0, 0], ["Co", "4c", 0.25, 0.25, 0.25], ["Ir", "4d", 0.75, 0.75, 0.75], ["Zn", "4b", 0.5, 0.5, 0.5]], "relaxed_in": "r²SCAN", "starting_structure": "a calculated one from the Alexandria database", "slab": {"atoms": 16, "thickness_A": 12.2, "surface_cell": {"a": 4.31, "b": 4.31, "gamma": 90.0}}}, "values": {"mean_surface_energy_J_per_m2": 2.81, "work_function_eV": [4.5, 3.93], "mean_tensile_surface_stress_averaged_over_directions_N_per_m": 3.4, "outer_atoms_move_out_from_slab_middle_A": [{"Co": -0.11, "Ir": -0.08}, {"Zn": 0.02, "Nb": -0.1}], "moment_within_spheres_of_topmost_atoms_μB": [{"Co": 1.76}, {"Co": 1.6}], "their_moment_within_spheres_in_the_crystal_μB": [{"Co": 1.59}, {"Co": 1.59}]}, "ground_state": {"method": "r²SCAN", "program": "dft", "energy_above_hull_meV_per_atom": 0, "magnetic_order": "antiferromagnetic"}, "notes_on_the_results": {"notes": ["Another cut of this face gives 2.82 J/m².", "The remaining notes are on the crystal's structure and ground state.", "The crystal's relaxation moved far from the starting structure.", "The crystal's relaxation began in space group I-4m2 with 4 atoms in the primitive cell, and ended within 0.03 Å of the higher symmetry of space group F-43m."]}, "run_times": {"this_property": ["The learned potential PET-OMat, first guess at the structure, which DFT may not use (8 atoms): 9 s on 4 vCPUs (Intel Xeon).", "The learned potential PET-OMat, screening and relaxations of candidate slabs, 3 runs (at most 96 atoms): from 25 s (1 face) to 81 s (8 faces) on 16 vCPUs (Intel Xeon), summing to 2.4 min.", "r²SCAN relaxation in a fixed cell, 5 runs (spin-polarised, cell with vacuum): from 68 s (16 atoms, 81 k-points, 5 steps) to 2.3 min (24 atoms, 45 k-points, 7 steps) on 16 vCPUs, summing to 8.0 min.", "r²SCAN single point, 9 runs (spin-polarised): from 17 s (8 atoms, 1,859 k-points) to 2.5 min (24 atoms, 104 k-points, cell with vacuum) on 16 vCPUs, summing to 10 min.", "Together these used 5.5 vCPU-hours.", "These runs were for 5 cuts of its faces together."]}}